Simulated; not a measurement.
{"formula": "InGa3N4", "space_group": "P-43m", "property": "second-order optical susceptibility", "method": {"name": "r²SCAN perturbation theory to third order, for the electrons at low frequency with the ions held", "program": "The DFT code, with our own scripts for the figures over directions", "known_error": "In our tests on CdTe, ZnGeP₂, GaAs and ZnO, whose gaps in r²SCAN are under 1.5 eV, the largest entries were 1.2, 1.2, 1.35 and 3.2 times those measured with infrared light (ZnO's by Zu et al., arXiv:2304.14532), and a smaller entry was far rougher."}, "notes": ["The response has local fields but no excitons, and keeps r²SCAN's own gap, which is about 1.4 eV on its k-mesh, though a mesh can miss the band edges.", "d is half of χ⁽²⁾, in Voigt's notation with x, y and z along a, b and c. Symmetry, and Kleinman's at low frequency, gives the entries that aren't listed, and all change sign in the inverted crystal.", "A powder's d is Kurtz and Perry's root mean square over orientations, which ignores phase matching. The largest d is a size, without its sign.", "Miller's ratio is the powder's d over the cube of the mean linear susceptibility.", "A direction in square brackets is a lattice vector's.", "The remaining notes are on the crystal's structure and ground state.", "The gap in r²SCAN is typically 20 to 30% too narrow, by our tests."], "structure": {"cell": {"a": 4.623}, "sites": [["In", "1a", 0, 0, 0], ["Ga", "3c", 0, 0.5, 0.5], ["N", "4e", 0.2645, 0.2645, 0.2645]], "relaxed_in": "r²SCAN", "starting_structure": "a calculated one from the Alexandria database"}, "values": {"powder_d_pm_per_V": 1.28, "largest_d_with_pump_and_harmonic_polarised_alike_pm_per_V": 1.74, "light_polarised_for_that_d": "along [111]", "d_pm_per_V": {"d14": 1.51}, "refractive_index": 2.48, "miller_ratio_pm_per_V": 0.009}, "ground_state": {"method": "r²SCAN", "program": "dft", "energy_above_hull_meV_per_atom": 55, "magnetic_order": "none"}, "run_times": {"this_property": ["r²SCAN DFPT Raman tensors and χ⁽²⁾ with their ground state (8 atoms, 5×5×5 k-mesh, 9×9×9 k-mesh for the density and further k-points of its own for the field's response): 80 s on 16 vCPUs (AMD EPYC)."]}}